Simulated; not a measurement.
{"formula": "TbNi2Ge2", "space_group": "I4/mmm", "property": "optical response and colour of a metal", "method": {"name": "r²SCAN", "program": "our DFT code", "known_error": "In our tests on 21 metals, its reflectance near 633 nm missed the measured one by 4 percentage points in the median, but by 19 to 28 in copper, TiN and AuAl₂, and in an earlier test by 38 in VN."}, "notes": ["The spectrum is that of independent particles, without local fields or spin–orbit coupling. The free electrons' damping isn't calculated, but taken as 0.1 eV. The transitions between bands are smeared by 0.1 eV, and their lifetimes, which would smooth peaks and dips, are left out.", "A reflectance is a flat surface's at normal incidence, and the colour is that of its mirror reflection in daylight. They and ε are means over polarisations. The film is free-standing and has that mean ε, and the sunlight is AM1.5G. The sphere is far smaller than the wavelength, and a value for a range is a mean over photon energy. The dip is the lowest clear local minimum from 390 to 750 nm, and its place is only rough.", "The 4f electrons of Tb are held in the core, so every transition from or to them is missing.", "The lowest plasmon is taken as the first energy at which ε₁ rises through zero with an ε₂ under 2, or under 5 if that zero is sharp. The strongest peak of energy loss can lie far higher. Over 8 eV ε₁ often grazes zero, so the plasmon can be many eV wide, and another zero could have counted. Its energy hasn't been tested against measurement.", "The remaining notes are on the crystal's structure and ground state.", "Tb is calculated as trivalent, with its 4f electrons held in the core, so their moment and levels are left out. Its PAW file is pslibrary's, regenerated with an added f projector that was set by agreement with VASP."], "structure": {"cell": {"a": 4.046, "c": 9.722}, "sites": [["Tb", "2a", 0, 0, 0], ["Ni", "4d", 0, 0.5, 0.25], ["Ge", "4e", 0, 0, 0.3703]], "relaxed_in": "r²SCAN", "starting_structure": "a calculated one from the Materials Project"}, "values": {"unscreened_plasma_energy_of_free_electrons_eV": 4.95, "least_unscreened_plasma_energy_over_polarisations_eV": 4.46, "polarisation_of_plasmon_and_onset": "along c", "lowest_plasmon_eV": 16.52, "interband_onset_eV": null, "reflectance_percent": {"450 nm": 40, "550 nm": 38, "633 nm": 41, "650 nm": 43}, "permittivity_at_633_nm": {"ε1": -0.04, "ε2": 9.5}, "dip_in_reflectance": {"wavelength_nm": 580, "reflectance_percent": 36}, "interband_ε2": {"0.5 eV": 56, "0.75 eV": 31, "1 eV": 19, "1.25 eV": 12, "1.5 eV": 11, "2 eV": 8.9, "3 eV": 9.5, "5 eV": 9.9}, "plasmonic_quality_−ε1/ε2_at_633_nm": 0.0, "colour_CIELAB": {"L*": 68, "a*": 0, "b*": -2, "C*": 2}, "sunlight_absorbed_by_an_opaque_piece_percent": 45, "daylight_through_a_10_nm_film_percent": 40, "width_of_hyperbolic_range_eV": 0.0, "absorption_of_a_small_sphere_in_water_um2_per_um3": {"400 to 700 nm": 20, "700 to 1350 nm": 8.7}, "mean_interband_ε2_from_800_to_2500_nm": 23}, "ground_state": {"method": "r²SCAN", "program": "our DFT code", "energy_above_hull_meV_per_atom": 0, "magnetic_order_without_4f_moments": "none"}, "notes_on_the_results": {"notes": ["The free electrons' plasma energy is 4.95 eV (4.5 across c and 5.8 along c). The plasmon is given for light polarised along c, where the crystal conducts best. That polarisation's ε₁ first rises through zero at 1.97 eV, but with an ε₂ of 5.8 that is too damped to count as a plasmon. The lowest zero that is sharp, or has little loss, is the plasmon at 16.52 eV.", "Up to 8 eV, the mean ε₂ of the transitions between bands has local peaks of 11 at 2.5 eV and 11 at 5.7 eV. For light polarised along c, the ε₂ of the transitions between bands is already over 1 at 0.3 eV, the lowest energy that is looked at, so no onset is given. A clear window, in which it stays under 1 just above the plasmon, is looked for only where the plasmon lies under 5 eV.", "At 633 nm, by axis, ε is 0.04 + 11i across c and −0.20 + 5.8i along c. Depending on the polarisation, it reflects 44% across c and 34% along c, a contrast of 10 points.", "Between 0.5 and 5 eV, a small sphere of it in water absorbs with its most prominent peak at 1.86 eV, where its cross-section for each volume is 21 μm² per μm³ and ε is −2.3 + 5.6i for the polarisation that absorbs most. By 5 eV that cross-section has risen further, to 38. The sphere's plasmon needs ε₁ near −3.5 and a small ε₂.", "From 7.10 eV to 7.16 eV, ε₁ is negative for one polarisation and positive for another. But to count as hyperbolic it has to be larger in size than ε₂ in both, and no such range is 0.05 eV wide. Within that stretch it comes nearest at 7.12 eV, where ε is 0.03 + 7.3i across c and −3.4 + 7.3i along c."]}, "run_times": {"this_property": ["Our DFT code, r²SCAN single point with independent-particle optics (5 atoms, 864 k-points, 40 empty bands): 4.1 min on 4 vCPUs (AMD EPYC)."]}}